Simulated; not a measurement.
{"formula": "WOF4", "space_group": "I4", "property": "piezoelectric response", "method": {"name": "r²SCAN+rVV10, from the Berry phases and stresses of strained cells, the Born charges and the vibrations at Γ, at 0 K, with the response to a field in r²SCAN", "program": "dft", "known_error": "In our tests of r²SCAN on three crystals like wurtzite, d₃₃ was 2 to 20% from the measured one, and a soft crystal's coefficients, or those whose electrons' and atoms' parts largely cancel, can be much further off."}, "notes": ["The coefficients are the independent ones of one domain, in Voigt's notation, with x along a and y in the plane of a and b. e is for a held strain, and d for a free crystal. Both change sign in the inverted crystal.", "The values leave out spin–orbit coupling.", "The remaining notes are on the crystal's structure and ground state.", "In a wide-gap oxide of Ti, V, Nb, Ta, Mo or W, the gap in r²SCAN+rVV10 is typically 0 to 15% below the measured edge of absorption, by our tests.", "With spin–orbit coupling a gap in r²SCAN+rVV10 is usually too narrow, so it needn't be nearer the real one than the gap without."], "values": {"largest_longitudinal_e_C_per_m2": 2.19, "largest_longitudinal_d_pC_per_N": 18.4, "largest_shear_d_pC_per_N": 20.8, "size_of_hydrostatic_d_pC_per_N": 3.4, "largest_longitudinal_g_mV_m_per_N": 202, "largest_thickness_coupling_k2_percent": 42.8, "largest_shear_thickness_coupling_k2_percent": 8.4, "largest_clamped_film_e31f_C_per_m2": 0.55, "largest_harvesting_figure_GPa": 7.8, "e_C_per_m2": {"e14": 0.02, "e15": -0.08, "e31": -0.09, "e33": 2.19}, "d_pC_per_N": {"d14": 0.9, "d15": -3.9, "d31": -7.5, "d33": 18.4}, "elastic_constants_GPa": {"C11": 26.8, "C12": 13.3, "C13": 11.6, "C33": 128, "C44": 19.7, "C66": 18.1, "C16": 2.8}}, "structure": {"cell": {"a": 6.317, "c": 3.955}, "sites": [["W", "2a", 0, 0, 0], ["O", "2a", 0, 0, 0.4346], ["F", "8c", 0.0857, 0.2746, 0.9186]], "relaxed_in": "r²SCAN+rVV10", "starting_structure": "a calculated one from the Materials Project"}, "ground_state": {"method": "r²SCAN+rVV10", "program": "dft", "energy_above_hull_meV_per_atom": 0, "magnetic_order": "none"}, "notes_on_the_results": {"notes": ["The longitudinal e is largest in size along c, at +2.19 C/m². Of that, −0.01 comes from the electrons with the atoms held, and +2.20 from the atoms' shifts, to which the vibration at 895 cm⁻¹ (92% O, by kinetic energy) gives +1.58.", "A plate's most nearly longitudinal thickness vibration has a coupling k² of up to 42.8%, with the plate's normal along c. Along it, the static permittivity with the cell held is 5.6, and the stiffness against stretching is 128 GPa. A shear thickness vibration's k² is up to 8.4%, with the normal along (x, y, z) = (0.09, 0.79, 0.60). Its motion is along (x, y, z) = (0.13, 0.96, −0.25), with an e of 0.26 C/m² in size and a stiffness at zero field of 18.7 GPa. The static permittivity along that normal is 4.6.", "In a film that its substrate holds in the plane, the transverse coefficient e₃₁,f, which is the charge on its faces for a stretch in the plane, is up to 0.55 C/m² in size, with the film's normal along (x, y, z) = (0.66, 0.66, 0.35). With that normal, e₃₁,f is +0.55 C/m² for a stretch along (x, y, z) = (−0.27, −0.23, 0.93), against −0.05 for one across that. Of the +0.55, −0.22 comes from the electrons with the atoms held, and +0.77 from the atoms' shifts. The harvesting figure e₃₁,f²/ε is up to 7.8 GPa, with the normal along (x, y, z) = (0.67, 0.67, 0.33), where the film's relative permittivity is 4.3.", "In size, the largest longitudinal d is 18.4 pC/N, along c. The largest voltage coefficient g of a plate with electrodes on its faces, which is d over the free crystal's permittivity, both along its normal, is 202 mV m/N, along c. The largest shear coefficient of any cut is 20.8 pC/N in size, with the field along any direction 34° from c, and the shear in a plane that contains the field. The hydrostatic coefficient, which is the polarisation that an equal pressure on all sides gives, is 3.4 pC/N in size. For a field along the polar axis, in whichever sense gives the larger result, the least of the three principal strain coefficients is −7.5 pC/N."]}, "run_times": {"this_property": ["r²SCAN+rVV10 finite-difference Γ-point phonons with their ground state (6 atoms, 108 k-points): 18 s on 16 vCPUs (AMD EPYC).", "r²SCAN DFPT permittivity and Born charges with their ground state (6 atoms, 108 k-points, further k-points of its own for the field's response): 20 s on 4 vCPUs (AMD EPYC).", "r²SCAN+rVV10 single point with Berry-phase polarisation, 5 runs (6 atoms, 7×7×7 k-mesh): 8 to 15 s each on 4 vCPUs (AMD EPYC), summing to 58 s.", "Together these used 10 vCPU-minutes."]}}